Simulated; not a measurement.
{"formula": "Bi(HSeO3)(SeO3)", "space_group": "Cc", "property": "large polarons", "method": {"name": "r²SCAN+rVV10, by Fröhlich's model and Feynman's solution of it, from the band masses, the Born charges and the vibrations at Γ, with the response to a field in r²SCAN", "program": "dft", "known_error": "In our tests on six simple semiconductors and halides, the electrons' coupling lay within 20% of the value that follows from measurements in five (listed by Devreese, arXiv:cond-mat/0004497) and was half of it in CuCl (whose measured phonon we took from memory), and holes, edges of d or f bands and compounds of Pb, Bi or Po weren't tested."}, "notes": ["Spin–orbit coupling is left out. Where an edge is made of the levels of Bi or Se, other than s levels, it can change that carrier's mass severalfold, and the other values change with the mass.", "Masses are in electron masses, at the polar phonons' energy from each band edge, and α is the Fröhlich coupling. The model leaves out short-range forces, which can trap a carrier whatever its α.", "Here k is in the reciprocal vectors of the cell that is given.", "The remaining notes are on the crystal's structure and ground state.", "Without spin–orbit coupling, a wide gap in r²SCAN+rVV10 of an oxide of Bi is typically within about 10% of the measured edge of absorption.", "With spin–orbit coupling a gap in r²SCAN+rVV10 is usually too narrow, so it needn't be nearer the real one than the gap without."], "structure": {"cell": {"a": 5.585, "b": 6.73, "c": 15.044, "beta": 90.17}, "sites": [["Bi", "4a", 0, 0.2058, 0], ["H", "4a", -0.0855, -0.1336, 0.7089], ["Se", "4a", 0.4789, 0.1176, 0.1334], ["Se", "4a", 0.4879, 0.2472, 0.8471], ["O", "4a", 0.2166, 0.153, 0.4047], ["O", "4a", 0.2423, 0.2562, 0.6289], ["O", "4a", 0.2517, 0.3504, 0.9012], ["O", "4a", 0.2737, 0.2976, 0.1124], ["O", "4a", 0.4689, 0.0258, 0.0249], ["O", "4a", 0.5017, 0.4244, 0.7607]], "relaxed_in": "r²SCAN+rVV10", "starting_structure": "a calculated one from the Materials Project"}, "values": {"electron_frohlich_coupling": 3.51, "electron_polaron_binding_meV": 159, "electron_polaron_mass_m_e": 2.2, "hole_frohlich_coupling": 8.02, "hole_polaron_binding_meV": null, "hole_polaron_mass_m_e": null, "mean_longitudinal_polar_phonon_meV": 43}, "ground_state": {"method": "r²SCAN+rVV10", "program": "dft", "energy_above_hull_meV_per_atom": 7, "magnetic_order": "none"}, "notes_on_the_results": {"notes": ["ε∞ is 3.78 and ε₀ is 13.9, and 1/ε∞ − 1/ε₀, as a mean over directions, is 0.183. The longitudinal polar modes that screen most lie between 14 and 106 meV. One mean stands for them only roughly.", "Electrons, at Γ: the conductivity mass is 0.98, and α uses ⟨√m⟩² = 0.97. Summed over the polar modes, α is 3.51, and with a mean phonon of 43 meV the length √(ħ/2mω) is 9.5 Å. The polaron is bound by 159 meV, and its mass is 2.2.", "Holes, at a point near k = (0.63, 0.01, 0.47): the conductivity mass is 3.9, and α uses ⟨√m⟩² = 5.1. Summed over the polar modes, α is 8.02, and with a mean phonon of 43 meV the length √(ħ/2mω) is 4.2 Å. The polaron is bound by 415 meV, and its mass is 230. With the band's anisotropy, the coupling adds to the polaron's mass, to first order, as α = 11.23 would in a round band. By direction and band, the masses run from about 1.7 to 27 or more, so one mass stands for them only roughly. The polaron's binding and mass count as no value, since so strongly coupled a carrier may well trap itself and hop, which a large polaron's model doesn't describe.", "Each band within 0.12 eV of an edge is calculated out to 0.4 Å⁻¹ from it, and interpolated smoothly between the calculated directions. The conductivity mass is from the carriers' mean squared speed in those bands, by Boltzmann's weights. Their kT is set to two fifths of the phonons' energy, so that a parabolic band's current would be carried at that energy.", "For the coupling and the range of masses, a band is taken as a parabola in each direction, which understates α and the polaron's mass where it flattens further out. Where it doesn't reach the phonons' energy, the parabola is fitted where it comes nearest to that, and is rough. In the coupling, a split-off band counts by its Boltzmann factor at 300 K, or is left out if it's over 0.04 eV away and flat in some direction. A polaron's mass is the conductivity mass times the factor that Feynman's whole solution gives for the ellipsoid that best fits its band."]}, "run_times": {"this_property": ["r²SCAN+rVV10 finite-difference Γ-point phonons with their ground state (20 atoms, 32 k-points): 3.6 min on 16 vCPUs (AMD EPYC).", "r²SCAN DFPT permittivity and Born charges with their ground state (20 atoms, 32 k-points, further k-points of its own for the field's response): 27 s on 16 vCPUs (AMD EPYC).", "r²SCAN+rVV10 single point with band energies, 2 runs (20 atoms, 32 k-points): 22 s (bands at 105 k-points) and 40 s (bands at 392 k-points) on 16 vCPUs (AMD EPYC).", "Together these used 82 vCPU-minutes."]}}